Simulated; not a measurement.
{"formula": "TiRhIrZn", "space_group": "F-43m", "property": "Bader charges", "method": {"name": "r²SCAN, with Bader's analysis of the density", "program": "our DFT code", "known_error": "In our tests on over 100 crystals, our DFT code's and VASP's mean charges of an element differed by 0.01 e in the median, and by about 0.3 e at most, in perchlorates, where our DFT code's match a calculation with all the electrons."}, "notes": ["A Bader charge is not an oxidation state: in a salt it's usually smaller, and in an alloy it also counts how the atoms share the space.", "Our own script averages the atoms' charges, and gives any maximum of the density on a bond between two like atoms of a non-metal or metalloid to those atoms.", "Electrons between the atoms, as in an electride, count as an atom's unless the density has a maximum there.", "The values leave out spin–orbit coupling."], "values": {"mean_charges_e": {"Ti": 1.59, "Rh": -0.73, "Ir": -1.27, "Zn": 0.41}, "mean_basin_volumes_Å3": {"Ti": 8.7, "Rh": 16.8, "Ir": 19.9, "Zn": 10.5}}, "structure": {"cell": {"a": 6.064}, "sites": [["Ti", "4a", 0, 0, 0], ["Rh", "4c", 0.25, 0.25, 0.25], ["Ir", "4d", 0.75, 0.75, 0.75], ["Zn", "4b", 0.5, 0.5, 0.5]], "relaxed_in": "r²SCAN", "starting_structure": "a calculated one from the Open Quantum Materials Database"}, "ground_state": {"method": "r²SCAN", "program": "our DFT code", "energy_above_hull_meV_per_atom": 0, "magnetic_order": "none"}, "run_times": {"this_property": ["Our DFT code, r²SCAN single point with Bader charges (4 atoms, 16×16×16 k-mesh): 16 s on 4 vCPUs (AMD EPYC)."]}}